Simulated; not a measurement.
{"formula": "W2MoSe2S4", "space_group": "P3m1", "property": "relaxed structure and formation energy", "method": {"name": "r²SCAN+rVV10", "program": "our DFT code", "known_error": "On layered crystals in our tests, it missed measured formation enthalpies by 0.08 eV per atom and volumes by 1.9% on average. Its competing phases and elements may have used any of our builds. Put on one zero, their energies agreed within 0.13 meV per atom in nine of ten, but about one magnetic run in fifty ended in another state."}, "notes": ["The values with spin–orbit coupling rest on a further run, with no atom moved. All the others leave it out. In our tests on six compounds, our DFT code and VASP differed by 0.01 eV per atom on average in the coupling's effect on the formation energy.", "The hull is built from a list of measured and predicted phases of these elements, in the same method. Most of those were relaxed by a learned potential and then loosely by DFT, which in a few left the potential's cell as it was.", "In our tests the cohesive energies of 22 transition metals missed by 0.4 eV per atom on average, and a compound carries its elements' errors in proportion.", "A label such as W1 counts that element's sites, in the structure's order.", "The formation energy is relative to bcc W, bcc Mo, trigonal Se and orthorhombic S₈.", "With spin–orbit coupling a gap in r²SCAN+rVV10 is usually too narrow, so it needn't be nearer the real one than the gap without."], "caution": "Some of these results are doubtful; see the notes after them.", "values": {"formation_energy_eV_per_atom": -0.821, "energy_above_hull_meV_per_atom": 41, "cohesive_energy_eV_per_atom": 5.32, "band_gap_eV": 0.75, "gap_is_direct": false, "least_direct_gap_eV": 0.76, "density_g_per_cm3": 7.1, "volume_Å3_per_atom": 19.49, "magnetic_order": "none", "formation_energy_with_spin_orbit_eV_per_atom": -0.804, "band_gap_with_spin_orbit_eV": 0.53, "least_direct_gap_with_spin_orbit_eV": 0.53, "dimensions_of_bonding": 2, "is_polar": true, "nearest_neighbours_Å": {"Mo–S": 2.41, "W–S": 2.42, "W–Se": 2.51}, "neighbours": {"W1": "6 S at 2.42 Å and 6 W at 3.21 Å [WS₆ trigonal prism]", "W2": "6 Se at 2.51 Å and 6 W at 3.21 Å [WSe₆ trigonal prism]", "Mo": "6 S at 2.41 Å and 6 Mo at 3.21 Å [MoS₆ trigonal prism]", "Se1 and Se2": "3 W at 2.51 Å", "S1 and S4": "3 W at 2.42 Å", "S2 and S3": "3 Mo at 2.41 Å"}, "lowest_mixture_of_other_formulas": [{"formula": "WS2", "space_group": "P6_3/mmc", "share_of_atoms": 0.667, "formation_energy_eV_per_atom": -0.916, "structure_is_from": "the Materials Project"}, {"formula": "MoSe2", "space_group": "R3m", "share_of_atoms": 0.333, "formation_energy_eV_per_atom": -0.754, "structure_is_from": "the Materials Project"}], "energy_above_that_mixture_meV_per_atom": 41}, "structure": {"cell": {"a": 3.212, "c": 19.63}, "sites": [["W", "1a", 0, 0, 0], ["W", "1b", "1/3", "2/3", 0.3276], ["Mo", "1a", 0, 0, 0.6541], ["Se", "1a", 0, 0, 0.2411], ["Se", "1a", 0, 0, 0.4141], ["S", "1b", "1/3", "2/3", 0.0789], ["S", "1b", "1/3", "2/3", 0.5755], ["S", "1b", "1/3", "2/3", 0.7327], ["S", "1b", "1/3", "2/3", 0.9211]], "relaxed_in": "r²SCAN+rVV10", "before_relaxation": {"source": "a calculated one from the Alexandria database", "space_group": "P3m1", "cell": {"a": 3.233, "c": 21.843}, "sites": [["W", "1a", 0, 0, 0], ["W", "1b", "1/3", "2/3", 0.3273], ["Mo", "1a", 0, 0, 0.6627], ["Se", "1a", 0, 0, 0.2487], ["Se", "1a", 0, 0, 0.4059], ["S", "1b", "1/3", "2/3", 0.0713], ["S", "1b", "1/3", "2/3", 0.5917], ["S", "1b", "1/3", "2/3", 0.7337], ["S", "1b", "1/3", "2/3", 0.9287]]}}, "notes_on_the_results": {"notes": ["DFT reaches this structure both by itself and after a learned potential has taken the relaxation's first steps. No distortion of lower symmetry was looked for, except any that an order of spins or orbitals brings, so the crystal may be unstable against one.", "Through its 6 S, W1 shares edges with 6 W. Through its 6 Se, W2 shares edges with 6 W. Through its 6 S, Mo shares edges with 6 Mo.", "The strongest bonds, judged by their lengths, form layers, and the shortest contact between those is Se–S at 3.67 Å.", "Another structure of this formula, one from the Materials Project in space group P-6m2, lies 6 meV per atom below the crystal. That structure has a formation energy of −0.827 eV per atom and 19.0 Å³ per atom, and is listed with 9 atoms in its primitive cell. On its own mesh of k-points, that structure's gap is 1.2 eV in r²SCAN+rVV10.", "No moments survive from a start with parallel spins.", "The band gap is indirect, from A to K. The least direct gap lies at H.", "At its size, the gap in r²SCAN+rVV10 is typically 20 to 40% too narrow, by our tests, and can be under half the real one."]}, "run_times": {"relaxation_and_ground_state": ["The learned potential PET-MAD, first guess at the structure, which DFT may not use (9 atoms): 13 s on 4 vCPUs (AMD EPYC).", "Our DFT code, r²SCAN+rVV10 single point, 3 runs (9 atoms): from 6 s (144 k-points) to 12 s (98 k-points, spin-polarised) on 4 vCPUs (AMD EPYC), summing to 28 s.", "Our DFT code, r²SCAN+rVV10 relaxation, 4 runs (9 atoms): from 6 s (98 k-points, 2 steps) to 12 s (98 k-points, 7 steps) on 4 vCPUs (AMD EPYC), summing to 34 s.", "Our DFT code, r²SCAN+rVV10 relaxation (9 atoms, 288 k-points, 2 steps): 7 s on 16 vCPUs (Intel Xeon).", "Our DFT code, r²SCAN+rVV10 single point with band energies (9 atoms, 200 k-points, bands at 122 k-points): 12 s on 16 vCPUs (Intel Xeon).", "Our DFT code, r²SCAN+rVV10 single point with band energies, 2 runs (9 atoms, 200 k-points): 7 s (bands at 9 k-points) and 14 s (bands at 50 k-points) on 4 vCPUs (AMD EPYC).", "Our DFT code, r²SCAN+rVV10+SOC single point with band energies, 2 runs (9 atoms, 144 k-points): 9 s (bands at 11 k-points) and 31 s (with a search for the band edges over many further k-points) on 16 vCPUs (Intel Xeon).", "Together these used 22 vCPU-minutes."]}}